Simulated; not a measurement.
{"formula": "CaGe2VO7", "space_group": "C2", "property": "band gap and magnetic moments under pressure", "method": {"name": "r²SCAN+U (U = 1 eV on V), from cells of slightly less and more volume with the shape and atoms relaxed, at 0 K", "program": "dft", "known_error": "In our tests of r²SCAN on nine mostly stiff crystals without moments, the gap's dE/d ln V was on average 1.0 eV from the measured one and its dE/dP 7 meV per GPa, though a soft crystal's error per GPa can be many times that, and those tests say nothing of a magnet's slopes."}, "notes": ["The remaining notes are on the crystal's structure and ground state.", "r²SCAN+U can choose the wrong magnetic order, or give one to a crystal that really has none.", "A U can give moments to a compound with one d electron that really has none, as it does the metal SrVO₃, and VO₂, whose ions really pair."], "caution": "Some of these results are doubtful; see the notes after them.", "structure": {"cell": {"a": 6.785, "b": 8.43, "c": 4.732, "beta": 99.27}, "sites": [["Ca", "2a", 0, 0, 0], ["Ge", "4c", 0.2238, 0.274, 0.4265], ["V", "2a", 0, 0.5997, 0], ["O", "2b", 0, 0.1833, 0.5], ["O", "4c", 0.1105, 0.7839, 0.257], ["O", "4c", 0.177, 0.4488, 0.2334], ["O", "4c", 0.2104, 0.6221, 0.7995]], "relaxed_in": "r²SCAN+U (U = 1 eV on V)", "starting_structure": "a calculated one from the Alexandria database"}, "values": {"gap_slope_with_pressure_meV_per_GPa": 1.8, "gap_slope_with_log_volume_eV": -0.24, "least_direct_gap_slope_with_log_volume_eV": -0.45, "log_moment_slope_with_log_volume": 0.38, "hydrostatic_bulk_modulus_GPa": 133}, "ground_state": {"method": "r²SCAN+U", "program": "dft", "energy_above_hull_meV_per_atom": 63, "band_gap_eV": 1.5, "magnetic_order": "ferromagnetic"}, "notes_on_the_results": {"notes": ["With 2% less and more volume (steps of 0.02 in ln V), and the shape and atoms relaxed, in the same magnetic order, the pressure changes by +2.69 and −2.62 GPa, which is a bulk modulus of 133 GPa. Each 1% of volume changes a by 0.18%, b by 0.57% and c by 0.29%, and the angles too.", "The r²SCAN+U gap changes by +5 meV when squeezed and by −5 meV when stretched, so dE/d ln V is −0.24 eV and dE/dP is 1.8 meV per GPa.", "The least direct gap changes by +9 meV when squeezed and by −9 meV when stretched, so its dE/d ln V is −0.45 eV and its dE/dP is 3.4 meV per GPa.", "The integral of the spin density's size, which is 0.11 μB per atom, changes by −0.70% when squeezed and by +0.82% when stretched, so d ln m/d ln V is 0.38. The net moment doesn't change.", "A slope of under 1 eV in the volume is within the method's error, so even its sign is unsure."]}, "run_times": {"this_property": ["r²SCAN+U relaxation in a fixed cell, 7 runs (11 atoms, 324 k-points, spin-polarised): from 34 s (3 steps) to 58 s (6 steps) on 16 vCPUs (AMD EPYC), summing to 5.7 min.", "r²SCAN+U single point with band energies, 3 runs (11 atoms, 324 k-points, spin-polarised): from 19 s to 25 s (both of those: bands at 77 k-points) on 16 vCPUs (AMD EPYC), summing to 67 s.", "Together these used 1.8 vCPU-hours."]}}